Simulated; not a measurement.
{"formula": "BaAl4O7", "space_group": "Pmn2_1", "property": "vacancy", "of": {"defect": "Al vacancy", "site": ["Al", "4b", 0.2495, 0.1781, 0.4708], "charge": 0}, "method": {"name": "r²SCAN supercell, relaxed in a fixed cell", "program": "dft", "known_error": "In 25 pure metals the vacancy's energy was 0.3 eV from the measured one on average and up to 1.1 eV off, and five vacancies other than O's in compounds with a gap were 0.2 to 1.1 eV too low; no alloy or metallic compound was checked, and of magnetic compounds only two oxides, whose O vacancies were 0.3 and 0.9 eV too high."}, "notes": ["It is in a supercell of 96 atoms that repeats every 10.3 Å.", "In the compound the chemical potential of Al is at most its element's, and wherever it is lower, the vacancy costs less by as much.", "Only the neutral defect was calculated, though in a crystal with a gap a charged one may cost less.", "An element's sites are numbered in the order in which the structure lists them.", "The remaining notes are on the crystal's structure and ground state.", "The gap in r²SCAN is typically 20 to 30% too narrow, by our tests."], "caution": "Some of these results are doubtful; see the notes after them.", "values": {"formation_energy_with_its_atom_put_in_its_element_eV": 11.67, "the_same_with_no_atom_moved_eV": 13.7, "element_as": "fcc Al (space group Fm-3m)", "change_of_net_moment_muB": 1.0}, "structure": {"cell": {"a": 12.823, "b": 5.151, "c": 4.902}, "sites": [["Ba", "2a", 0, 0.1774, 0], ["Al", "4b", 0.1188, 0.6794, 0.4802], ["Al", "4b", 0.2495, 0.1781, 0.4708], ["O", "2a", 0, 0.7966, 0.3668], ["O", "4b", 0.1324, 0.735, 0.8288], ["O", "4b", 0.1365, 0.3515, 0.4076], ["O", "4b", 0.2232, 0.8641, 0.3259]], "relaxed_in": "r²SCAN", "starting_structure": "a calculated one from the Alexandria database"}, "ground_state": {"method": "r²SCAN", "program": "dft", "energy_above_hull_meV_per_atom": 38, "magnetic_order": "none"}, "notes_on_the_results": {"notes": ["Of the sites that DFT relaxed, the cheapest is Al2.", "Relaxing moves the nearest atoms: 4 O by between 0.35 Å inwards and 0.20 Å outwards. That counts only the distance from the site, and the whole move is up to 1.12 Å. The distances that shorten by 0.4 Å or more, to under 3.6 Å, are 1 O–O from 3.02 to 1.34 Å, 1 Al–O from 3.91 to 2.69 Å, 1 Al–O from 3.78 to 2.77 Å, 1 Al–O from 3.55 to 2.99 Å, 1 Al–O from 3.68 to 3.03 Å, 2 O–O from 3.57 to 2.82 Å and 4 more, which may include new bonds.", "The crystal's gap in r²SCAN is 5.08 eV, and the vacancy leaves 4.0 electrons in it, about 0.4 eV above the valence band, and 1.0 empty states in it, about 1.3 eV above the valence band. Further filled levels lie up to about 0.2 eV above the valence band.", "Many real oxides, nitrides and halides trap a hole on one or two anions beside a cation's vacancy, and a functional without exact exchange tends to spread it. So such a vacancy's empty levels may lie much deeper in the gap, and nothing here shows that it is a shallow acceptor.", "A learned potential (PET-OMat) gave DFT its first guesses. It also pushed the atoms around this vacancy to look for other minima, and the lowest that it reached in that way led DFT to the form that counts. Such a search can miss a still lower one. 16 further starting structures for DFT had a new bond between two of the vacancy's anions, or one anion moved into the empty site. Those gave no clearly lower form. Also relaxed: Al1 from a pushed guess, 0.42 eV higher (its largest move is O's 0.90 Å, its shortest new contact is O–O at 1.48 Å and its highest filled level lies about 0.6 eV above the valence band); Al2 from a starting structure with bonded anions, 0.67 eV higher (its largest move is O's 2.04 Å, its shortest new contact is O–O at 1.46 Å and its highest filled level lies about 0.9 eV above the valence band); Al2 from a starting structure with bonded anions, 0.76 eV higher (its largest move is O's 1.22 Å, its shortest new contact is O–O at 1.49 Å and its highest filled level lies about 0.5 eV above the valence band); Al1 from a starting structure with bonded anions, 0.76 eV higher; Al1 from a starting structure with bonded anions, 0.94 eV higher; Al2 from the undistorted crystal, 1.14 eV higher; Al2 from a starting structure with bonded anions, 1.36 eV higher; Al2 from a starting structure with bonded anions, 1.40 eV higher; Al1 from a starting structure with an anion in the empty site, 1.80 eV higher; Al1 from a starting structure with bonded anions, 1.89 eV higher.", "The remaining notes are on the crystal's structure and ground state.", "Another structure of this formula, one built by analogy with a form of SrAl₄O₇, in space group C2/c, lies 21 meV per atom below the crystal."]}, "run_times": {"this_property": ["The learned potential PET-OMat, relaxations of a supercell with a vacancy (95 atoms, 2 defect positions): 2.8 min on 16 vCPUs (AMD EPYC).", "r²SCAN relaxation in a fixed cell, 41 runs (6 k-points): from 34 s (96 atoms, 7 steps) to 4.0 min (95 atoms, spin-polarised, 15 steps) on 16 vCPUs, summing to 51 min.", "r²SCAN single point, 42 runs (95 atoms, spin-polarised): from 23 s (6 k-points) to 96 s (3×3×3 k-mesh) on 16 vCPUs, summing to 30 min.", "r²SCAN single point, 2 runs (24 atoms): 17 s (24 k-points) and 36 s (108 k-points) on 4 vCPUs (AMD EPYC).", "Together these used 23 vCPU-hours.", "Its runs, timed or not, include those on the perfect crystal, but not any shared ones behind its element's energy."]}}